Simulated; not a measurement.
{"formula": "Cu3MgCo4O12", "space_group": "Im-3", "property": "orbital make-up of the electronic states", "method": {"name": "r²SCAN+U (U = 3 eV on Cu and 2.3 eV on Co), with Löwdin's projections of the states", "program": "our DFT code", "known_error": "In our tests on eleven compounds of Cr to Ni, VASP's U, which acts on other orbitals than our DFT code's, gave the d states 1 to 9 points more of the valence edge, in one made the lowest empty state another band's, and moved the d states' centre up by up to 0.4 eV and the anion's p down by up to 0.6 in the five where those were compared, while another choice of orbitals often changes a share by 10 to 60% of itself."}, "notes": ["Our DFT code projects the states on free atoms' orbitals, made orthogonal by Löwdin's method, and our own script averages over energy, so counts and shares are approximate.", "A shell's centre is the mean energy of the middle 80% of its filled states, over all its element's atoms, and its marks are the means around their 10% and 90% points. Its count includes its share of the bonds, so a formally empty shell has one too.", "What a shell has below the lowest energy that is counted, as in the 2s bands of N, O and F, is left out, so its count can be short.", "Energies are from the Fermi level, and states are counted down to −12 eV. A shell may have gaps between its marks, so its centre is a mean and needn't be a level. Weight in a distant band can pull a mark far out, and the centre too.", "The U lowers the filled states of the shell that it acts on and raises the empty ones, so these figures depend on its size.", "Densities of states are of both spins, and are converged to about 5%, except beside narrow peaks and in dips. Those at the Fermi level are averaged over about 0.1 eV, so beside a steep edge they take in its tail.", "The rest of the states lies in shells that aren't named, such as most elements' outer s, or in no orbital, as between the atoms. Most metals' empty p shells aren't projected on, so their neighbours' counts and shares take in part of that weight.", "The remaining notes are on the crystal's structure and ground state.", "r²SCAN+U can choose the wrong magnetic order, or give one to a crystal that really has none."], "caution": "The crystal's structure or ground state is in some doubt; see the notes after the results.", "values": {"filled_shells": {"Cu 3d": {"electrons_per_atom": 9.1, "centre_eV": -4.17, "lower_mark_eV": -6.3, "upper_mark_eV": -2.2}, "Co 3d": {"electrons_per_atom": 7.1, "centre_eV": -2.85, "lower_mark_eV": -5.8, "upper_mark_eV": -0.7}, "O 2p": {"electrons_per_atom": 5.0, "centre_eV": -3.58, "lower_mark_eV": -6.5, "upper_mark_eV": -0.6}}, "states_at_the_fermi_level_per_eV_per_atom": 0.35, "mean_states_per_eV_per_atom_in_ranges_from_the_fermi_level": {"−1.5 to 0 eV": 0.74, "−0.3 to 0 eV": 0.66, "0 to 0.3 eV": 0.17, "0 to 1.5 eV": 0.23}, "shares_at_the_fermi_level_percent": {"O 2p": 67, "Co 3d": 31, "Cu 3d": 1, "the rest": 1}, "states_at_the_fermi_level_per_eV_per_atom_of_its_element": {"Cu 3d": 0.019, "Co 3d": 0.53, "O 2p": 0.39}}, "structure": {"cell": {"a": 7.045}, "sites": [["Cu", "6b", 0, 0.5, 0.5], ["Mg", "2a", 0, 0, 0], ["Co", "8c", 0.25, 0.25, 0.25], ["O", "24g", 0, 0.173, 0.3047]], "relaxed_in": "r²SCAN+U (U = 3 eV on Cu and 2.3 eV on Co)", "starting_structure": "a calculated one from the Alexandria database"}, "ground_state": {"method": "r²SCAN+U", "program": "our DFT code", "energy_above_hull_meV_per_atom": 130, "magnetic_order": "ferrimagnetic"}, "notes_on_the_results": {"notes": ["Within 1.5 eV of the Fermi level the density of states, per eV and atom and averaged over about 0.1 eV, is highest (0.87) at −0.50 eV. Unaveraged, it is under 0.002, as in a gap or a very light band, from about +0.33 to +0.78 eV.", "The remaining notes are on the crystal's structure and ground state.", "The ground state's Fermi level lies about 0.3 eV below a gap of about 0.5 eV, with 1 hole between them for every 20 atoms.", "The crystal comes out as a metal with its U, which suits insulators: a U favours moments, and an order of charges or orbitals that would open a gap can be missed."]}, "run_times": {"this_property": ["Our DFT code, r²SCAN+U single point with density of states (20 atoms, 7×7×7 k-mesh, 13×13×13 k-mesh for the density of states, spin-polarised): 3.6 min on 16 vCPUs (Intel Xeon)."]}}